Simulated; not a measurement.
{"series": "AlClI2* → AlI2* + Cl* on CoAl(110)", "what_changes": "the layer that covers the face", "about": "These values are gathered from the members' own records, and the series may have further members that aren't given here. A pair of members is compared in the methods that have both. The methods disagree on it if two put it in opposite orders, each by more than any stated margin, and it's otherwise too close to tell if one is within that margin. Signs are counted likewise. A percentage is null where the mean size is within the margin. Agreement between methods doesn't show that they're right.", "quantities": [{"quantity": "the top above the free molecule, in eV", "methods_and_checks": ["Plane-wave PAW DFT. rev-vdW-DF2 made the structures and vibrations, from starts that learned potentials proposed, and r²SCAN+rVV10, optB88-vdW and RPBE are single points on those structures. optB88-vdW is close kin to rev-vdW-DF2, so their agreement shows little. RPBE has no dispersion, so it binds large fragments too weakly, to the slab and to each other. A star marks what is adsorbed. Energies are electronic, with no zero-point energy unless they say so. PET-MAD ran with D3 dispersion. A covered cell keeps its whole layer, and no barrier to getting through that is counted. Against 15 barriers of small molecules on Ru, Rh, Ir and NiAl, derived from measurements (three are those of functionals that match molecular beams, one of them RPBE), the mean absolute error was 0.41 eV (46% of the mean size) in rev-vdW-DF2, 0.50 (55%) in r²SCAN+rVV10, 0.35 (39%) in optB88-vdW and 0.16 (18%) in RPBE. On average rev-vdW-DF2 put the 7 from the gas 0.56 eV (77%) too low, the 5 splittings on the surface 0.29 eV (31%) too low and the 3 recombinations 0.28 eV (22%) too high. In rev-vdW-DF2, 29 differences between them of over 0.2 eV (0.87 on average) were 58% off, and 86% had the right sign. So rev-vdW-DF2 missed our pass mark (0.2 eV and 25%, with differences under 50% off and 85% right in sign). RPBE met it. Trends between faces are barely tested. No measured case had a halogen, a precursor or a large ligand, or was on Mo or a silicide. That check is of clean faces. Among spectators only two values were checked, water's binding among O on Ru and CO's barrier to burning among O on Rh (with 0.44 of a layer, against the measured 0.5), and the mean absolute error was 0.18 eV (20% of the mean size) in rev-vdW-DF2, 0.33 (37%) in r²SCAN+rVV10, 0.18 (21%) in optB88-vdW and 0.27 (30%) in RPBE. These are too few for a pass."], "members": [{"member": "none", "rev-vdW-DF2": -2.49, "r²SCAN+rVV10": -2.75, "optB88-vdW": -2.38, "RPBE": -1.02}, {"member": "Cl*, 6 in the cell, or 6.6 a nm²", "note": "In DFT a rough band between a minimum of the reactants and one of the products showed no saddle above both, so the top is the highest minimum on it. Its own record lists doubts. ", "rev-vdW-DF2": -0.37, "optB88-vdW": -0.38, "RPBE": 1.42}]}]}